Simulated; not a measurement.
{"formula": "Hf4VSn3", "space_group": "I4/mcm", "property": "relaxed structure and formation energy", "method": {"name": "r²SCAN", "program": "dft", "known_error": "On magnetic metals in our tests, it missed measured formation enthalpies by 0.08 eV per atom and volumes by 2% on average. Its competing phases and elements may have used any of our builds. Put on one zero, their energies agreed within 0.13 meV per atom in nine of ten, but about one magnetic run in fifty ended in another state."}, "notes": ["A learned potential took the relaxation's first steps, and DFT finished it. No distortion of lower symmetry was looked for, except any that an order of spins or orbitals brings, so the crystal may be unstable against one.", "The values with spin–orbit coupling rest on a further run, with no atom moved and the spins started along c. All the others leave it out.", "The hull is built from a list of measured and predicted phases of these elements, in the same method. Most of those were relaxed by a learned potential and then loosely by DFT, which in a few left the potential's cell as it was.", "In our tests the cohesive energies of 22 transition metals missed by 0.4 eV per atom on average, and a compound carries its elements' errors in proportion.", "The states at the Fermi level are averaged over about 0.1 eV.", "A label such as Sn1 counts that element's sites, in the structure's order.", "The formation energy is relative to hcp Hf, bcc V and grey Sn.", "Our list of phases has no other structure of this formula, so none was compared.", "r²SCAN puts grey tin, the reference for Sn, about 0.1 eV per atom too far below white tin, the metal (against the real difference in Mehl et al., arXiv:2010.07168). So a metal's formation energy can be about 0.1 eV too high for each Sn atom, as our fit to measured intermetallics also finds, with a wide scatter. That changes its energy above the hull only where elemental Sn is a competing phase.", "r²SCAN can give a metal moments that are too large, or that the real one lacks, and can choose the wrong order."], "structure": {"cell": {"a": 10.99, "c": 5.514}, "sites": [["Hf", "16k", 0.0803, 0.2237, 0], ["V", "4b", 0, 0.5, 0.25], ["Sn", "4a", 0, 0, 0.25], ["Sn", "8h", 0.1575, 0.6575, 0]], "relaxed_in": "r²SCAN", "before_relaxation": {"source": "a calculated one from the Alexandria database", "space_group": "I4/mcm", "cell": {"a": 11.012, "c": 5.496}, "sites": [["Hf", "16k", 0.0802, 0.2248, 0], ["V", "4b", 0, 0.5, 0.25], ["Sn", "4a", 0, 0, 0.25], ["Sn", "8h", 0.156, 0.656, 0]]}}, "values": {"formation_energy_eV_per_atom": -0.353, "energy_above_hull_meV_per_atom": 56, "cohesive_energy_eV_per_atom": 5.34, "band_gap_eV": 0.0, "states_at_fermi_level_per_eV_per_atom": 0.52, "unenhanced_sommerfeld_coefficient_mJ_per_K2_per_mol_of_atoms": 1.24, "density_g_per_cm3": 11.18, "volume_Å3_per_atom": 20.81, "magnetic_order": "antiferromagnetic", "kind_of_order_is_decided_in_this_method": true, "net_moment_μB_per_formula_unit": 0.0, "formation_energy_with_spin_orbit_eV_per_atom": -0.355, "band_gap_with_spin_orbit_eV": 0.0, "states_at_fermi_level_with_spin_orbit_per_eV_per_atom": 0.53, "dimensions_of_bonding": 3, "is_polar": false, "nearest_neighbours_Å": {"Sn–Sn": 2.76, "V–V": 2.76, "V–Sn": 2.81, "Hf–Sn": 2.92}, "neighbours": {"Hf": "6 Sn at 2.92 to 3.17 Å, 7 Hf at 3.05 to 3.69 Å and 2 V at 3.45 Å", "V": "2 V at 2.76 Å, 4 Sn at 2.81 Å and 8 Hf at 3.45 Å", "Sn1": "2 Sn at 2.76 Å and 8 Hf at 2.95 Å", "Sn2": "2 V at 2.81 Å and 8 Hf (2 at 2.92, 2 at 2.97 and 4 at 3.17 Å)"}, "lowest_mixture_of_other_formulas": [{"formula": "Hf5Sn4", "space_group": "P6_3/mcm", "share_of_atoms": 0.45, "formation_energy_eV_per_atom": -0.436, "structure_is_from": "the Materials Project"}, {"formula": "Hf5Sn3", "space_group": "P6_3/mcm", "share_of_atoms": 0.3, "formation_energy_eV_per_atom": -0.433, "structure_is_from": "the Materials Project"}, {"formula": "HfV2Sn", "space_group": "Fm-3m", "share_of_atoms": 0.25, "formation_energy_eV_per_atom": -0.328, "structure_is_from": "our own calculations"}], "energy_above_that_mixture_meV_per_atom": 56}, "run_times": {"relaxation_and_ground_state": ["The learned potential PET-OMat, first guess at the structure, which DFT may not use (16 atoms): 9 s on 4 vCPUs (AMD EPYC).", "r²SCAN single point, 2 runs (16 atoms): 31 s (160 k-points, light settings) and 56 s (45 k-points, spin-polarised) on 4 vCPUs (Intel Xeon).", "r²SCAN single point, 11 runs (spin-polarised): from 19 s (32 atoms, 80 k-points, light settings) to 3.6 min (32 atoms, 96 k-points, light settings) on 16 vCPUs (Intel Xeon), summing to 12 min.", "r²SCAN relaxation, 3 runs (spin-polarised): from 59 s (16 atoms, 160 k-points, 5 steps) to 78 s (32 atoms, 72 k-points, 4 steps) on 16 vCPUs (Intel Xeon), summing to 3.4 min.", "r²SCAN single point with band energies (16 atoms, 320 k-points, bands at 82 k-points, spin-polarised): 1.8 min on 16 vCPUs (Intel Xeon).", "r²SCAN single point with density of states (16 atoms, 81 k-points, 648-point k-mesh for the density of states, spin-polarised): 66 s on 16 vCPUs (Intel Xeon).", "r²SCAN+SOC single point with density of states (16 atoms, 81 k-points, 648-point k-mesh for the density of states): 2.0 min on 16 vCPUs (Intel Xeon).", "Together these used 5.6 vCPU-hours."]}}